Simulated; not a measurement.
{"material": "amorphous Al₀.₈In₀.₂O₁.₅ on GaN", "family": "amorphous insulators on GaN and silicon carbide", "design": {"channel": "GaN", "host": "Al", "guest": "In", "share": 0.2, "nitrogen": 0}, "what": "one cell of amorphous Al₀.₈In₀.₂O₁.₅", "formula": "Al40In10O75", "method": "Quenched from the melt with the learned potential PET-MAD, which also gave the vibrations, and relaxed with its cell in r²SCAN (our DFT code). The gap with vibrations is from one snapshot, so its difference from the gap at rest is noisy. A gap is at Γ. It passes over one filled level for every 20 anions, and up to as many empty ones that are spread over fewer than ten atoms. Our DFT code is version 0.2.0, and VASP is version 6.6.1, in our patched build r10. PET-MAD gives forces in two ways, as the gradient of its energy and by a quicker direct prediction, which needn't agree with it. This cell was quenched with the gradient, and the glasses in the method's own check against measurements with the direct forces. The optical permittivity is from r²SCAN in VASP.", "check_against_measurements": {"summary": "Barriers for holes were compared with 18 photoemission values from three groups, mostly of simple oxides on GaN. A change of insulator within one group's values was 0.63 eV off, against 1.03 eV for predicting no change, but among the metal oxides alone it was hardly better than predicting no change. Barriers for electrons failed the same check (1.6 eV off, no better than no change), and oxynitrides, the interface's own dipole and the other properties are unchecked.", "properties": {"barrier for holes": {"bar": "missed, with an error in a change of 0.63 eV, where 0.5 was allowed and predicting no change gives 1.03", "least_change_taken_as_resolved": "0.65 eV"}}, "failed": {"barrier for electrons": "an error in a change of 1.63 eV, against a bar of 0.50 and 1.60 for predicting no change"}}, "known_limit": "Against 12 measured cases on GaN and SiC, ten of this method's conduction edges were within about 0.8 eV, as often high as low. MgO's was about 3 eV too low, and that of an oxide of Al and Ti 1.5 eV too high. So a change in the barrier for electrons between insulators was no better than predicting none.", "caveats": ["By our own rule, a cell is partly crystallised if its cations' strongest Bragg peak is over half a perfect crystal's. Glassy ones have 0.15 to 0.4 of it, and some lie between.", "The hybrid's gaps of these glasses can miss those of real films by about 2 eV either way. Silica's is 9.9 eV against a measured 8.9 (Afanas'ev and Stesmans, 2000), and MgO's barriers on GaN are 2.3 eV for holes and 0.1 for electrons, against a measured 1.2 and 2.8 (Supardan and colleagues, 2019)."], "quench_ps": 13.8, "partly_crystallised": false, "density_g_cm3": 4.046, "optical_permittivity_zz": 3.088, "gap_ev": {"r2scan": 3.075, "hse06": 4.159, "dielectric_dependent_pbe0": 5.633, "dielectric_dependent_pbe0_with_vibrations": 4.929}, "cations": {"Al": {"anions_around": 4.625, "median_bond_angstrom": 1.813}, "In": {"anions_around": 5.4, "median_bond_angstrom": 2.141}}, "largest_force_left_ev_angstrom": 0.045, "structure_from_learned_potential": {"lattice_angstrom": [[11.228, 0.0, 0.0], [0.0, 11.228, 0.0], [0.0, 0.0, 11.228]], "sites_fractional": [["In", 0.9644, 0.4095, 0.0591], ["O", 0.0732, 0.2824, 0.9469], ["O", 0.2231, 0.498, 0.3598], ["O", 0.9669, 0.0032, 0.2594], ["O", 0.7704, 0.8591, 0.2012], ["O", 0.8892, 0.671, 0.8016], ["O", 0.8304, 0.1259, 0.6321], ["Al", 0.3871, 0.5267, 0.3489], ["O", 0.2428, 0.7039, 0.5538], ["O", 0.2588, 0.4473, 0.596], ["O", 0.1869, 0.0827, 0.8982], ["O", 0.7671, 0.0917, 0.1551], ["O", 0.533, 0.5782, 0.4054], ["O", 0.006, 0.9977, 0.7812], ["Al", 0.8897, 0.9265, 0.1174], ["O", 0.4405, 0.2344, 0.8374], ["Al", 0.0651, 0.8506, 0.7652], ["Al", 0.0107, 0.9405, 0.4004], ["In", 0.1797, 0.5973, 0.9551], ["In", 0.8721, 0.6591, 0.2399], ["O", 0.3911, 0.3676, 0.4043], ["Al", 0.1173, 0.8107, 0.2013], ["Al", 0.0642, 0.209, 0.5469], ["Al", 0.163, 0.5622, 0.6408], ["Al", 0.5123, 0.9431, 0.4047], ["In", 0.4354, 0.4656, 0.0153], ["Al", 0.3154, 0.1329, 0.8114], ["O", 0.5963, 0.2375, 0.2422], ["O", 0.6096, 0.3086, 0.4755], ["Al", 0.4952, 0.2438, 0.3847], ["Al", 0.2919, 0.7466, 0.6962], ["Al", 0.6652, 0.3433, 0.1342], ["O", 0.6739, 0.1235, 0.9472], ["O", 0.6755, 0.2724, 0.7507], ["In", 0.3561, 0.402, 0.757], ["In", 0.3283, 0.0786, 0.5012], ["Al", 0.6073, 0.0841, 0.1871], ["O", 0.3773, 0.1512, 0.3203], ["O", 0.1477, 0.9476, 0.129], ["O", 0.9621, 0.0664, 0.0379], ["Al", 0.71, 0.3792, 0.3787], ["O", 0.0207, 0.0558, 0.5116], ["Al", 0.5414, 0.655, 0.757], ["O", 0.2024, 0.1751, 0.1286], ["In", 0.2217, 0.907, 0.9608], ["O", 0.3538, 0.6322, 0.0093], ["Al", 0.2717, 0.7814, 0.4188], ["O", 0.074, 0.4737, 0.7634], ["O", 0.8018, 0.69, 0.5703], ["O", 0.0072, 0.8381, 0.6166], ["Al", 0.1067, 0.3271, 0.7947], ["Al", 0.9368, 0.539, 0.7209], ["O", 0.7704, 0.038, 0.3921], ["Al", 0.6739, 0.6244, 0.4872], ["Al", 0.2361, 0.3688, 0.4574], ["O", 0.3569, 0.847, 0.0895], ["O", 0.8327, 0.8665, 0.9746], ["O", 0.2171, 0.2149, 0.5095], ["O", 0.4853, 0.5192, 0.8214], ["Al", 0.7417, 0.8768, 0.3587], ["O", 0.3669, 0.9046, 0.4501], ["O", 0.1731, 0.6693, 0.1662], ["Al", 0.8443, 0.2515, 0.7323], ["Al", 0.5926, 0.5969, 0.2591], ["O", 0.825, 0.2776, 0.3526], ["O", 0.9553, 0.4741, 0.2433], ["O", 0.9976, 0.5723, 0.9856], ["O", 0.842, 0.4154, 0.7119], ["Al", 0.6859, 0.7815, 0.0864], ["Al", 0.8158, 0.1614, 0.0127], ["O", 0.7904, 0.6592, 0.0664], ["O", 0.8835, 0.1864, 0.8707], ["O", 0.2414, 0.6201, 0.7678], ["O", 0.892, 0.841, 0.4186], ["O", 0.3631, 0.3152, 0.1003], ["Al", 0.9674, 0.3385, 0.3235], ["O", 0.0153, 0.6532, 0.3605], ["O", 0.8007, 0.907, 0.6973], ["Al", 0.3913, 0.6982, 0.1509], ["O", 0.3512, 0.699, 0.3134], ["Al", 0.8519, 0.129, 0.2909], ["O", 0.7152, 0.6867, 0.3392], ["O", 0.5602, 0.7096, 0.1519], ["Al", 0.7837, 0.7504, 0.7125], ["O", 0.5988, 0.5871, 0.628], ["O", 0.3979, 0.9829, 0.8923], ["O", 0.602, 0.8904, 0.0081], ["In", 0.6662, 0.4137, 0.6311], ["O", 0.6302, 0.87, 0.4782], ["Al", 0.5902, 0.2417, 0.8809], ["O", 0.3484, 0.0451, 0.6805], ["O", 0.0173, 0.5994, 0.5963], ["Al", 0.9274, 0.9927, 0.643], ["O", 0.5888, 0.3546, 0.9993], ["O", 0.2209, 0.8641, 0.7647], ["Al", 0.2116, 0.3208, 0.0489], ["O", 0.4696, 0.0864, 0.1023], ["O", 0.448, 0.5306, 0.1997], ["O", 0.6796, 0.4589, 0.2395], ["O", 0.8095, 0.309, 0.0749], ["O", 0.0565, 0.3375, 0.4499], ["O", 0.013, 0.245, 0.6924], ["O", 0.9756, 0.7901, 0.1355], ["O", 0.1424, 0.8594, 0.3569], ["Al", 0.9521, 0.7151, 0.5066], ["Al", 0.0278, 0.1135, 0.8917], ["O", 0.14, 0.4317, 0.1337], ["Al", 0.4617, 0.9462, 0.0334], ["Al", 0.356, 0.1766, 0.169], ["O", 0.9916, 0.2124, 0.2321], ["Al", 0.0737, 0.0907, 0.1597], ["O", 0.0686, 0.7834, 0.9115], ["O", 0.4412, 0.7798, 0.7214], ["O", 0.7566, 0.4867, 0.4772], ["In", 0.6781, 0.0435, 0.5692], ["O", 0.5842, 0.0011, 0.7269], ["O", 0.5193, 0.0931, 0.4745], ["In", 0.7023, 0.9469, 0.8599], ["Al", 0.1149, 0.5478, 0.2556], ["Al", 0.9185, 0.7145, 0.968], ["O", 0.6585, 0.745, 0.8057], ["O", 0.2585, 0.421, 0.9236], ["Al", 0.4448, 0.9393, 0.7463], ["O", 0.2372, 0.2579, 0.7497], ["O", 0.5736, 0.9561, 0.2665]]}, "structure_after_r2scan": {"lattice_angstrom": [[11.536, -0.0, 0.115], [-0.0, 11.148, 0.011], [0.115, 0.011, 10.939]], "sites_fractional": [["In", 0.9629, 0.4064, 0.0635], ["O", 0.0677, 0.2763, 0.9516], ["O", 0.2281, 0.4932, 0.3552], ["O", 0.97, 0.0012, 0.265], ["O", 0.767, 0.862, 0.2062], ["O", 0.8822, 0.6662, 0.805], ["O", 0.8303, 0.1281, 0.6319], ["Al", 0.3918, 0.5282, 0.349], ["O", 0.2456, 0.7053, 0.5518], ["O", 0.2569, 0.4496, 0.5963], ["O", 0.1865, 0.0833, 0.8931], ["O", 0.7774, 0.0862, 0.1592], ["O", 0.5344, 0.5837, 0.4081], ["O", 0.0054, 0.9963, 0.7792], ["Al", 0.8852, 0.9311, 0.1213], ["O", 0.4413, 0.236, 0.8359], ["Al", 0.0677, 0.8525, 0.7603], ["Al", 0.015, 0.9359, 0.4085], ["In", 0.1741, 0.5978, 0.9638], ["In", 0.8732, 0.6519, 0.2392], ["O", 0.3985, 0.3703, 0.4089], ["Al", 0.1079, 0.8081, 0.2004], ["Al", 0.0689, 0.2085, 0.5534], ["Al", 0.1604, 0.5627, 0.6447], ["Al", 0.5162, 0.9464, 0.3878], ["In", 0.4331, 0.4654, 0.0154], ["Al", 0.3176, 0.1322, 0.8091], ["O", 0.5999, 0.2396, 0.2324], ["O", 0.6105, 0.3042, 0.4775], ["Al", 0.4997, 0.2441, 0.3796], ["Al", 0.294, 0.7465, 0.6966], ["Al", 0.6664, 0.3505, 0.1291], ["O", 0.6654, 0.1333, 0.9774], ["O", 0.6787, 0.2674, 0.7584], ["In", 0.3553, 0.4029, 0.7544], ["In", 0.331, 0.0792, 0.4929], ["Al", 0.6106, 0.0924, 0.1524], ["O", 0.3785, 0.1593, 0.3176], ["O", 0.1463, 0.944, 0.1271], ["O", 0.9662, 0.064, 0.0382], ["Al", 0.712, 0.3746, 0.3789], ["O", 0.0203, 0.0579, 0.5144], ["Al", 0.5398, 0.6572, 0.7588], ["O", 0.2007, 0.1735, 0.1336], ["In", 0.2239, 0.9078, 0.9581], ["O", 0.348, 0.6276, 0.0151], ["Al", 0.2744, 0.7836, 0.4134], ["O", 0.0718, 0.4723, 0.7643], ["O", 0.8032, 0.6874, 0.57], ["O", 0.0085, 0.8397, 0.6098], ["Al", 0.1188, 0.3305, 0.8034], ["Al", 0.9376, 0.5355, 0.7252], ["O", 0.7751, 0.0317, 0.4], ["Al", 0.6756, 0.6217, 0.4888], ["Al", 0.2445, 0.3675, 0.4566], ["O", 0.3584, 0.8468, 0.0906], ["O", 0.8259, 0.8691, 0.9772], ["O", 0.2156, 0.213, 0.5014], ["O", 0.4782, 0.5209, 0.8217], ["Al", 0.7505, 0.8686, 0.3677], ["O", 0.3713, 0.9056, 0.4349], ["O", 0.1606, 0.6668, 0.1617], ["Al", 0.848, 0.2501, 0.7357], ["Al", 0.597, 0.5982, 0.2587], ["O", 0.8247, 0.2721, 0.3598], ["O", 0.9507, 0.4701, 0.2498], ["O", 0.9934, 0.5714, 0.9899], ["O", 0.8446, 0.4114, 0.7143], ["Al", 0.6889, 0.7883, 0.0863], ["Al", 0.8191, 0.1624, 0.0196], ["O", 0.7885, 0.6608, 0.0671], ["O", 0.8766, 0.1747, 0.8724], ["O", 0.2388, 0.6217, 0.7719], ["O", 0.8964, 0.8362, 0.4167], ["O", 0.3525, 0.3203, 0.0966], ["Al", 0.9641, 0.3348, 0.3324], ["O", 0.0167, 0.6501, 0.3601], ["O", 0.8022, 0.904, 0.6976], ["Al", 0.4009, 0.7009, 0.1485], ["O", 0.3494, 0.6929, 0.308], ["Al", 0.855, 0.1244, 0.297], ["O", 0.7192, 0.6843, 0.3401], ["O", 0.5634, 0.7136, 0.1514], ["Al", 0.7813, 0.7466, 0.7157], ["O", 0.6045, 0.5845, 0.6336], ["O", 0.3969, 0.9807, 0.8907], ["O", 0.6011, 0.898, 0.0079], ["In", 0.6705, 0.4104, 0.6384], ["O", 0.6255, 0.8713, 0.4682], ["Al", 0.5851, 0.2428, 0.8871], ["O", 0.3573, 0.045, 0.6747], ["O", 0.0188, 0.6011, 0.5999], ["Al", 0.9234, 0.9939, 0.6436], ["O", 0.5871, 0.3641, 0.9965], ["O", 0.2195, 0.8654, 0.7609], ["Al", 0.2043, 0.3191, 0.0514], ["O", 0.4615, 0.0989, 0.0858], ["O", 0.4604, 0.5275, 0.1989], ["O", 0.6842, 0.4609, 0.2407], ["O", 0.8077, 0.3131, 0.0726], ["O", 0.0507, 0.3371, 0.459], ["O", 0.0205, 0.2382, 0.7074], ["O", 0.9689, 0.7919, 0.1353], ["O", 0.1431, 0.8564, 0.3578], ["Al", 0.9529, 0.7119, 0.5072], ["Al", 0.0281, 0.1158, 0.8859], ["O", 0.1335, 0.4307, 0.1366], ["Al", 0.4607, 0.9487, 0.0381], ["Al", 0.352, 0.179, 0.1646], ["O", 0.9897, 0.2126, 0.2322], ["Al", 0.0731, 0.088, 0.1598], ["O", 0.0631, 0.7807, 0.9069], ["O", 0.4407, 0.7802, 0.7202], ["O", 0.7552, 0.4829, 0.4795], ["In", 0.6753, 0.0582, 0.5635], ["O", 0.588, 0.0066, 0.7276], ["O", 0.5204, 0.0937, 0.4667], ["In", 0.7038, 0.9494, 0.8585], ["Al", 0.1137, 0.5456, 0.2605], ["Al", 0.9177, 0.7148, 0.9692], ["O", 0.6545, 0.7468, 0.8076], ["O", 0.2409, 0.4159, 0.9157], ["Al", 0.4516, 0.9413, 0.7432], ["O", 0.2421, 0.2564, 0.744], ["O", 0.5606, 0.9711, 0.2408]]}, "run_times": ["r²SCAN and HSE06 on the channel's crystal in our DFT code (4 atoms): 11 s on 16 vCPUs (Intel Xeon).", "melt and quench of the insulator on the channel with PET-MAD, 10 runs (302 atoms): 813 to 5,511 s each on 16 vCPUs (AMD EPYC, Intel Xeon).", "r²SCAN relaxation of the stack in our DFT code, 10 runs (392 atoms): 219 to 1,304 s each on 16 vCPUs (AMD EPYC, Intel Xeon).", "melt, quench and vibrations of the glass with PET-MAD, on its energy's gradient, 6 runs (125 atoms): 5,043 to 5,332 s each on 4 vCPUs (AMD EPYC).", "r²SCAN relaxation of the glass in our DFT code, 6 runs (125 atoms): 75 to 488 s each on 16 vCPUs (AMD EPYC, Intel Xeon).", "levels of the glass in our DFT code, once with HSE06 and twice with dielectric-dependent PBE0, 6 runs (125 atoms): 154 to 450 s each on 16 vCPUs (AMD EPYC, Intel Xeon)."]}